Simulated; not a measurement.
{"title": "A matched pair for the selective deposition of Ru: Ru(tmm)(CO)₃, with aniline as the inhibitor, on Ir(111) and on SiO₂", "precursor": "Ru(tmm)(CO)₃ [tricarbonyl(trimethylenemethane)ruthenium]", "inhibitor": "aniline", "series": ["Selective deposition: Ru(tmm)(CO)₃ [tricarbonyl(trimethylenemethane)ruthenium], after aniline, on two surfaces. The first is each member in turn, and the second is amorphous SiO₂ with 4.1 OH per nm²"], "method": "Plane-wave PAW DFT, on periodic slabs. Learned potentials quenched any glass and proposed the poses and paths, and r²SCAN+rVV10 refined the lowest, so it gives the structures, bond lengths and charges. The other functionals' energies are single points on those structures, with hybrids only where the slab has a gap. A lower pose or path may exist, and only a few sorts of first reaction were searched. On a layer those were up to three sorts at what is left of the surface, and one attack on the inhibitor.", "known_errors": "Such calculations failed our test of whether they predict a measured selectivity. A kinetic rule, which we fixed beforehand, turned their energies into a call of growth on one surface, on the other, or with no selectivity. It was right for 22 of 50 published cases (44%), where always saying “no selectivity” is right for 25. Of the 25 selective cases it got 6 and had 3 backwards, and it called 9 of the other 25 selective. Where all the functionals agreed it was right for 19 of 38. On 24 further cases it got 11, as does that same guess. This tests the slabs, the energies and that rule together, and says nothing of any one energy's accuracy. The simpler comparisons of rates that are given here weren't tested themselves, and neither they nor the methods' agreement should be read as a forecast of whether or where a film grows. Each surface is one small, ideal patch, which is taken to stay as it is. A rate is that of the most reactive site that was found, however scarce, so a face with few such sites can seem as reactive as one with many. Steps, grain boundaries, dirt, later reactions, the precursor's decomposition in the gas and the growth of nuclei are left out, so a ratio of first steps' rates isn't a film's selectivity. This method's transition states missed our check against measurements: r²SCAN+rVV10 put 18 of 19, mostly of small molecules on silicon and metals, lower against the gas than experiments do, and was off by 0.38 eV on average (76% of their mean size, or 3.7 decades in a rate at 250 °C), and rev-vdW-DF2 by 0.30 eV (59%). A second check judged r²SCAN+rVV10's mean errors by pass marks that we fixed beforehand. Its measurements are mostly of small molecules, and its desorptions mostly of weakly bound ones, near 200 K. The 55 free-energy barriers to desorption from metals were 22% off, mostly too high, which passes, but is no better than guessing one value for all (rev-vdW-DF2 was 30% off, mostly too low, and misses). Without Au and Ag r²SCAN+rVV10's error is 32%, which would miss. The 31 on bare oxides and graphite were 18% off, which passes (rev-vdW-DF2 was 29% off, and misses). The 20 prefactors of desorption were 1.5 decades off, mostly too high, which only just passes, but is no better than guessing one value for all. The 16 free-energy barriers to a first reaction on metals were 26% off, mostly too low, which misses (rev-vdW-DF2 was 26% off, mostly too low, and misses). The 14 free-energy barriers to a layer's decomposition on metals were 51% off, mostly too high, which misses, and is no better than guessing one value for all (rev-vdW-DF2 was 50% off, and misses). The worst was four times too high, in a perfect layer that left its fragments no free site, and 3 more layers gave no value. The 10 chances that a precursor reacts at a collision were 4.2 decades off, too high in 8, which misses, and is no better than guessing one value for all (rev-vdW-DF2 was 4.0 decades off, too high in 8, and misses). About half of those references are our estimates from the dose that saturates a face, whereas the calculation is for its best site. The 12 chances that H₂ or CH₄ reacts at a collision with a metal were 1.6 decades off, too high in 12, which passes (rev-vdW-DF2 was 1.0 decades off, too high in 10, and passes). The 43 full layers' densities were 27% off, which misses. On metals the outcome was right for 42 of 43 molecules that react on heating, and 18 of 27 that leave whole, which misses. Another 5 of its slowest cases hadn't ended. No rate was checked for a precursor of Mo, Ru or Hf, on a native oxide, or for any precursor on a layer. The SiO₂ slab isn't in its lowest form. The values here count from the slab as it was prepared, unless they say otherwise.", "definitions": "Energies are electronic ones, in eV, with no zero-point term. A binding energy, a top and a reaction energy count from the surface and the molecule apart, and are negative where they lie lower. A reaction's top is its highest saddle, or what stands in for one, and its products may lie higher still. Its barrier is that top above the whole molecule's bound state, as it's given. No barrier was searched between that state and the gas or a path's start, so the desorption barrier is taken as the binding's size. A reaction's values are those of the site where its path was followed, and its product may lie lower at another. A table of the fastest reaction's rates takes each method's own fastest at each temperature. But on a layer each reaction's way in from the gas was followed too, and gives the top where it's the harder step. A star marks what is bound to the surface, and ·H a molecule or ligand that has taken up a hydrogen.", "rates": {"about": "Rates are by transition-state theory, from each named method's energies on r²SCAN+rVV10's structures, with a value for each temperature. The spread is the range of the methods' logarithms. rev-vdW-DF2 and optB88-vdW are close kin, so their agreement shows little. Gases are ideal, with their translation, rigid rotation, symmetry number and spin. Calculated vibrations are r²SCAN+rVV10's harmonic ones, of the whole molecule and of the surface's light atoms that it engages. A small imaginary one counts as real, and any under 50 cm⁻¹ is raised to that. Estimated vibrations come from a rule of ours, which turns a gas's rigid motions into soft vibrations and is fitted to calculated ones, so their prefactors are only typical ones. On 919 calculated states, most of them outside that fit, it misses the free energy's thermal part by 12% on average (about 13-fold in a rate at 280 °C), and by far more with bulky ligands, so it's shifted to match a like calculated state where there is one. For a bulky precursor that is bonded or reacting on an insulator's layer, that shift instead comes from fits of ours to how tightly its structure is held, made on about 4,000 calculated states. With each face left out in turn, they miss those states' thermal part by 5% on average (about threefold in a rate at 250 °C). They're less sure in the most crowded states, and at a top that is no saddle. On a conductor's layer the same fits are used, and are less sure, since they were made on insulators. They're corrected there by half of their mean miss on the clean face, for that precursor or else for others. Every site is taken to cover 0.2 nm², to match the calculated one, to ignore its neighbours and to trap each molecule that strikes it while it's empty. Desorption follows from that by detailed balance. “At once” marks a constant over kT/h, about 10¹³ s⁻¹, where this theory fails and no spread is given. A reaction's rate is how fast an unreacted site is converted for good, if that were its only reaction. A product can fall back until its by-product leaves, or until a further step uses it up, which is assumed to take a second. Only the time that a site spends unreacted is counted, so a rate can exceed that step's. A reaction with no barrier, whose product lies below the bound molecule, is taken straight from the gas, with no wait as that molecule, so its rate is an upper limit. An H atom that splits off an arriving molecule on a metal is assumed not to return. The rate includes the wait for a molecule, so it can't exceed the collisions, and methods that all reach that limit may still differ on the barrier. Tunnelling, other conformers and a weakly bound molecule's free gliding are left out, so the spread isn't the whole error. These are single steps on an ideal face, and not rates of growth.", "celsius": [150, 250, 350], "pressures_Pa": {"precursor": 10, "inhibitor": 100}}, "surfaces": {"Ir(111)": {"is": "bare Ir(111)", "work_function_eV": {"r²SCAN+rVV10": 5.63}}, "SiO₂": {"is": "amorphous SiO₂ with 4.1 OH per nm²", "note": "This is one patch of 1.5 nm² of one glass, whose sites differ from each other and from other patches'. It has strained small rings, and hollows about 5 Å deep.", "its_form_here": "These are the values of another form of the surface, 0.02 eV below the prepared one in r²SCAN+rVV10, to which it relaxed once a molecule was taken off.", "slab's_band_edges_from_the_vacuum_eV": {"r²SCAN+rVV10": {"highest_filled": -7.92, "lowest_empty": -1.73}, "HSE06-D3(BJ)": {"highest_filled": -8.86, "lowest_empty": -1.55}}}}, "precursor_on_the_clean_surfaces": {"Ir(111)": {"cell": "1.02 nm², 64 atoms before the gas, 3×3 k-points and 570 eV", "doubts": ["Some of these results are doubtful; see the notes after them."], "whole_molecule": {"held_by": "4 bonds between its C and the face's Ir and 3 bonds between its Ru and the face's Ir", "shortest_distances_Å": {"its C to the face's Ir": 1.99, "its Ru to the face's Ir": 2.65}, "its_most_stretched_bond": "Ru–C, by 76%", "bader_charge_of_the_bound_molecule_e": -0.24, "binding_energy_eV": {"r²SCAN+rVV10": -3.61, "rev-vdW-DF2": -2.99, "optB88-vdW": -2.95, "spread": "0.66 eV (18%)"}, "vibrations": "calculated", "desorption": {"log10_prefactor_per_second_at_250_C": 18.7, "log10_rate_constant_per_second": {"r²SCAN+rVV10": [-23.9, -15.7, -10.2], "rev-vdW-DF2": [-16.5, -9.7, -5.2], "optB88-vdW": [-16.1, -9.4, -4.9], "spread": [7.8, 6.3, 5.3]}}}, "fastest_reaction_by_r²SCAN+rVV10_at_250_C": {"equation": "Ru(tmm)(CO)₃ → C₇H₅O₃Ru* + H*, by C–H scission", "doubts": ["Some of these results are doubtful; see the notes after them."], "sort": "scission of one of its C–H bonds", "lengths_at_its_top_Å": {"C–H, parting": 1.41}, "bader_charge_of_the_gas's_atoms_at_its_end_e": -0.51, "barrier_eV": {"r²SCAN+rVV10": 0.63, "rev-vdW-DF2": 0.7, "optB88-vdW": 0.86, "spread": "0.23 eV (37%)"}, "top_eV": {"r²SCAN+rVV10": -2.98, "rev-vdW-DF2": -2.28, "optB88-vdW": -2.09, "spread": "0.89 eV (30%)"}, "reaction_energy_eV": {"r²SCAN+rVV10": -3.47, "rev-vdW-DF2": -2.75, "optB88-vdW": -2.57, "spread": "0.90 eV (26%)"}, "vibrations": "calculated and estimated", "log10_prefactor_per_second_at_250_C": 13.0, "notes_on_the_results": {"doubts": ["By r²SCAN+rVV10 at 250 °C its H could return within a second, so its rate holds only if that H is carried off."]}}, "log10_rate_of_the_fastest_reaction_per_site_per_second": {"r²SCAN+rVV10": [4.2, 4.2, 4.1], "rev-vdW-DF2": [4.2, 4.2, 4.1], "optB88-vdW": [4.2, 4.2, 4.1], "spread": [0.0, 0.0, 0.0]}, "other_reactions": [{"equation": "Ru(tmm)(CO)₃ → Ru(tmm)(CO)₂* + CO*", "doubts": ["Some of these results are doubtful; see the notes after them."], "r²SCAN+rVV10": {"top_eV": -3.21, "reaction_energy_eV": -4.26}, "notes_on_the_results": {"doubts": ["Its reaction energy is that of a lower form of the product, to which no way was calculated."]}}], "notes_on_the_results": {"doubts": ["The bound molecule has a bond far longer than in the gas (Ru–C, by 76%), so it's only loosely called whole. Its binding, and the barriers that count from it, are those of a molecule that has already opened or partly come apart."]}}, "SiO₂": {"cell": "1.45 nm², 101 atoms before the gas, 1×1 k-points and 540 eV", "whole_molecule": {"held_by": "1 hydrogen bond between its O and the face's H", "shortest_distances_Å": {"its O to the face's H": 2.04}, "bader_charge_of_the_bound_molecule_e": 0.04, "binding_energy_eV": {"r²SCAN+rVV10": -0.86, "rev-vdW-DF2": -0.73, "optB88-vdW": -1.06, "HSE06-D3(BJ)": -0.93, "ωB97M-V": -0.89, "spread": "0.33 eV (38%)"}, "vibrations": "calculated", "desorption": {"log10_prefactor_per_second_at_250_C": 17.6, "log10_rate_constant_per_second": {"r²SCAN+rVV10": [8.8, 10.5, 11.6], "rev-vdW-DF2": [10.3, 11.7, 12.7], "optB88-vdW": [6.3, 8.5, 9.9], "HSE06-D3(BJ)": [7.9, 9.8, 11.0], "ωB97M-V": [8.4, 10.2, 11.4], "spread": [4.0, 3.2, 2.8]}}}, "fastest_reaction_by_r²SCAN+rVV10_at_250_C": {"equation": "O–H* + Ru(tmm)(CO)₃ → O–Ru(CO)₃(tmm·H)*", "doubts": ["Some of these results are doubtful; see the notes after them."], "sort": "addition of the face's O–H to its tmm ligand and its Ru", "lengths_at_its_top_Å": {"O–H, parting": 1.51, "H–C, forming": 1.3, "Ru–O, forming": 3.41}, "bader_charge_of_the_gas's_atoms_at_its_end_e": 0.73, "barrier_eV": {"r²SCAN+rVV10": 1.03, "rev-vdW-DF2": 0.96, "optB88-vdW": 0.96, "HSE06-D3(BJ)": 1.05, "ωB97M-V": 1.02, "spread": "0.09 eV (9%)"}, "top_eV": {"r²SCAN+rVV10": 0.17, "rev-vdW-DF2": 0.24, "optB88-vdW": -0.1, "HSE06-D3(BJ)": 0.12, "ωB97M-V": 0.13, "spread": "0.34 eV (200%)"}, "reaction_energy_eV": {"r²SCAN+rVV10": -1.23, "rev-vdW-DF2": -1.05, "optB88-vdW": -1.39, "HSE06-D3(BJ)": -1.19, "ωB97M-V": -1.33, "spread": "0.34 eV (28%)"}, "vibrations": "calculated", "log10_prefactor_per_second_at_250_C": 12.0, "notes_on_the_results": {"doubts": ["By r²SCAN+rVV10 at 250 °C its product mostly falls back, so its rate rests on the assumed further step, and would be higher if that is quicker.", "Its reaction energy is that of a lower form of the product, to which no way was calculated."]}}, "log10_rate_of_the_fastest_reaction_per_site_per_second": {"r²SCAN+rVV10": [-3.4, -3.8, -5.5], "rev-vdW-DF2": [-4.3, -5.5, -6.9], "optB88-vdW": [-0.3, -2.2, -4.2], "HSE06-D3(BJ)": [-2.8, -4.1, -5.8], "ωB97M-V": [-3.0, -3.0, -4.6], "spread": [4.0, 3.3, 2.7]}, "other_reactions": [{"equation": "Ru(tmm)(CO)₃ → Ru(tmm)(CO)₂* + CO", "doubts": ["Some of these results are doubtful; see the notes after them."], "r²SCAN+rVV10": {"top_eV": 1.03, "reaction_energy_with_the_by_product_in_the_gas_eV": 0.93}, "notes_on_the_results": {"doubts": ["Its saddle is very loose, or another motion's."]}}]}}, "inhibitor_on_the_clean_surfaces": {"Ir(111)": {"cell": "1.02 nm², 64 atoms before the gas, 3×3 k-points and 570 eV", "whole_molecule": {"held_by": "6 bonds between its C and the face's Ir and 1 bond between its N and the face's Ir", "shortest_distances_Å": {"its C to the face's Ir": 2.15, "its N to the face's Ir": 2.2}, "its_most_stretched_bond": "C–C, by 7%", "bader_charge_of_the_bound_molecule_e": -0.09, "binding_energy_eV": {"r²SCAN+rVV10": -2.91, "rev-vdW-DF2": -2.41, "optB88-vdW": -2.13, "spread": "0.78 eV (27%)"}, "vibrations": "calculated", "desorption": {"log10_prefactor_per_second_at_250_C": 20.6, "log10_rate_constant_per_second": {"r²SCAN+rVV10": [-13.8, -7.2, -2.8], "rev-vdW-DF2": [-7.8, -2.3, 1.3], "optB88-vdW": [-4.5, 0.3, 3.6], "spread": [9.3, 7.5, 6.4]}}}, "fastest_reaction_by_r²SCAN+rVV10_at_250_C": {"equation": "aniline → NHPh* + H*, by N–H scission", "doubts": ["Some of these results are doubtful; see the notes after them."], "sort": "scission of its N–H bond", "lengths_at_its_top_Å": {"N–H, parting": 1.53}, "bader_charge_of_the_gas's_atoms_at_its_end_e": -0.44, "barrier_eV": {"r²SCAN+rVV10": 1.06, "rev-vdW-DF2": 0.98, "optB88-vdW": 1.0, "spread": "0.08 eV (8%)"}, "reaction_energy_eV": {"r²SCAN+rVV10": -2.31, "rev-vdW-DF2": -1.8, "optB88-vdW": -1.57, "spread": "0.74 eV (32%)"}, "vibrations": "calculated", "log10_prefactor_per_second_at_250_C": 13.2, "notes_on_the_results": {"doubts": ["By r²SCAN+rVV10 at 250 °C its H could return within a second, so its rate holds only if that H is carried off."]}}, "log10_rate_of_the_fastest_reaction_per_site_per_second": {"r²SCAN+rVV10": [2.9, 4.8, 5.3], "rev-vdW-DF2": [3.8, 5.2, 5.3], "optB88-vdW": [3.6, 5.1, 5.3], "spread": [0.9, 0.4, 0.0]}, "other_reactions": [{"equation": "aniline → C₆H₆N* + H*, by C–H scission", "doubts": ["Some of these results are doubtful; see the notes after them."], "r²SCAN+rVV10": {"reaction_energy_eV": -2.24}, "notes_on_the_results": {"doubts": ["Its reaction energy is that of a lower form of the product, to which no way was calculated."]}}]}, "SiO₂": {"cell": "1.45 nm², 101 atoms before the gas, 1×1 k-points and 540 eV", "whole_molecule": {"held_by": "1 hydrogen bond between its N and the face's H", "shortest_distances_Å": {"its N to the face's H": 1.73}, "bader_charge_of_the_bound_molecule_e": 0.11, "binding_energy_eV": {"r²SCAN+rVV10": -1.13, "rev-vdW-DF2": -1.03, "optB88-vdW": -1.3, "HSE06-D3(BJ)": -1.16, "ωB97M-V": -1.17, "spread": "0.27 eV (24%)"}, "vibrations": "calculated", "desorption": {"log10_prefactor_per_second_at_250_C": 17.4, "log10_rate_constant_per_second": {"r²SCAN+rVV10": [5.1, 7.5, 9.0], "rev-vdW-DF2": [6.3, 8.5, 9.9], "optB88-vdW": [3.1, 5.8, 7.7], "HSE06-D3(BJ)": [4.7, 7.2, 8.8], "ωB97M-V": [4.7, 7.1, 8.7], "spread": [3.2, 2.7, 2.2]}}}, "fastest_reaction_by_r²SCAN+rVV10_at_250_C": {"equation": "OH* + aniline → NHPh* + H₂O", "doubts": ["Some of these results are doubtful; see the notes after them."], "sort": "condensation of its N–H with the face's O–H group", "lengths_at_its_top_Å": {"N–H, parting": 1.34, "O–H, parting": 1.34, "Si–N, forming": 1.85, "H–O, forming": 1.18}, "barrier_eV": {"r²SCAN+rVV10": 1.66, "rev-vdW-DF2": 1.54, "optB88-vdW": 1.68, "HSE06-D3(BJ)": 1.67, "ωB97M-V": 1.8, "spread": "0.26 eV (16%)"}, "desorption_barrier_of_the_by_product_eV": {"r²SCAN+rVV10": 0.5, "rev-vdW-DF2": 0.38, "optB88-vdW": 0.46, "HSE06-D3(BJ)": 0.39, "ωB97M-V": 0.47, "spread": "0.12 eV (24%)"}, "vibrations": "calculated", "log10_prefactor_per_second_at_250_C": 11.8, "notes_on_the_results": {"doubts": ["An approximate top stands in for its transition state, so its rate is rough.", "Its top is a saddle that a separate search of ours found, and wasn't converged again here."]}}, "log10_rate_of_the_fastest_reaction_per_site_per_second": {"r²SCAN+rVV10": [-6.4, -4.9, -4.1], "rev-vdW-DF2": [-5.8, -4.7, -4.0], "optB88-vdW": [-6.5, -3.6, -3.0], "HSE06-D3(BJ)": [-6.5, -4.7, -4.0], "ωB97M-V": [-8.1, -5.9, -5.0], "spread": [2.3, 2.3, 2.0]}, "other_reactions": [{"equation": "aniline → NHPh* + H*, by N–H scission, opening one of the face's Si–O bonds", "r²SCAN+rVV10": {"reaction_energy_eV": -0.46}, "notes_on_the_results": {"doubts": ["At 250 °C its product mostly falls back."]}}]}}, "inhibitor_layers": {"Ir(111)": {"form": "a layer of whole aniline molecules (aniline → aniline*)", "doubts": ["Some of these results are doubtful; see the notes after them."], "molecules_in_the_cell": 2, "molecules_per_nm2": 1.3, "height_Å": 2.8, "bonds_to_the_face": {"N–Ir": {"for_each_molecule": 1.0, "mean_Å": 2.21}, "C–Ir": {"for_each_molecule": 6.0, "mean_Å": 2.17}}, "share_of_the_face_hidden_from_above": 0.5, "widest_opening_from_above_Å": 5.9, "widest_opening_with_one_missing_Å": 8.2, "energy_of_adding_the_first_eV": {"r²SCAN+rVV10": -2.99, "rev-vdW-DF2": -2.49, "optB88-vdW": -2.2, "spread": "0.79 eV (26%)"}, "notes_on_the_results": {"doubts": ["The layer that we call full hides 50% of the face, not counting the face's own groups, and has an opening 5.9 Å wide. One more molecule can be added, and only our criterion on its energy stops the layer there."]}}, "SiO₂": {"form": "a layer of C₆H₆N from aniline, held by N–Si bonds, in place of some of the face's OH (aniline + OH* → C₆H₆N* + H₂O)", "molecules_in_the_cell": 5, "molecules_per_nm2": 3.4, "height_Å": 3.9, "bonds_to_the_face": {"N–Si": {"mean_Å": 1.7}}, "hydrogen_bonds": {"the face's O–H to its N": {"for_each_molecule": 0.2, "mean_Å": 1.78}, "its N–H to the face's O": {"for_each_molecule": 0.2, "mean_Å": 2.17}}, "share_of_the_face_hidden_from_above": 0.81, "widest_opening_from_above_Å": 3.2, "widest_opening_with_one_missing_Å": 4.3, "energy_of_adding_the_first_eV": {"r²SCAN+rVV10": 0.11, "rev-vdW-DF2": 0.12, "optB88-vdW": -0.07, "HSE06-D3(BJ)": -0.05, "ωB97M-V": 0.0, "spread": "0.19 eV (173%)"}, "notes_on_the_results": {"doubts": ["By r²SCAN+rVV10 this form wouldn't be taken up in 100 s at 100 Pa and then stay for a second, between 100 and 300 °C, so the layer may not form.", "At 200 °C, with the inhibitor at 100 Pa and what it gives off at 0.1 Pa, this layer's free energy is about 0.4 eV a cell above that of a layer of 1 molecule, by r²SCAN+rVV10 and a lone molecule's thermal terms. So it would fill only with more of the inhibitor, or less of that gas."]}}}, "precursor_on_a_full_layer": {"Ir(111)": {"note": "These take the layer as given, though r²SCAN+rVV10 doesn't show it to stay at 350 °C.", "cell": "1.59 nm², with 128 atoms in the slab and its layer, 2×2 k-points and a cutoff of 570 eV", "not_searched": ["No further reaction was searched, since in the learned potential the precursor reacts freely with the face itself."], "whole_molecule": {"held_by": "bonding of its C to the face's Ir", "shortest_distances_Å": {"its C to the face's Ir": 2.15}, "height_of_its_Ru_above_the_undisturbed_layer's_highest_heavy_atom_Å": 2.4, "bader_charge_of_the_bound_molecule_e": -0.47, "binding_energy_eV": {"rev-vdW-DF2": -0.64, "optB88-vdW": -0.74}, "vibrations": "estimated", "desorption": {"log10_prefactor_per_second_at_250_C": 17.8, "log10_rate_constant_per_second": {"rev-vdW-DF2": [11.1, 12.4, "at once"], "optB88-vdW": [9.8, 11.4, 12.4]}}}, "fastest_reaction_by_r²SCAN+rVV10_at_250_C": {"equation": "Ru(tmm)(CO)₃ → C₇H₅O₃Ru* + H*, by C–H scission, where the product has changes beyond this equation (1 CO parted from the Ru)", "doubts": ["Some of these results are doubtful; see the notes after them."], "sort": "scission of one of its C–H bonds", "lengths_at_its_top_Å": {"C–H, parting": 1.43}, "barrier_eV": "Its top lies below the bound state that is given.", "reaction_energy_eV": {"r²SCAN+rVV10": -3.64, "rev-vdW-DF2": -2.94, "optB88-vdW": -2.81, "spread": "0.83 eV (23%)"}, "vibrations": "estimated", "notes_on_the_results": {"doubts": ["Other bonds changed too, or an inhibitor was pushed up, and the energies include that."]}}, "log10_rate_of_the_fastest_reaction_per_site_per_second": {"r²SCAN+rVV10": [4.2, 4.2, 4.1], "rev-vdW-DF2": [4.2, 4.2, 4.1], "optB88-vdW": [4.2, 4.2, 4.1], "spread": [0.0, 0.0, 0.0]}, "other_reactions": [{"equation": "Ru(tmm)(CO)₃ → its products* (Ru–C parted)", "doubts": ["Some of these results are doubtful; see the notes after them."], "r²SCAN+rVV10": {"reaction_energy_eV": -3.23}, "notes_on_the_results": {"doubts": ["No barrier was found.", "That nothing hinders its way from the gas is the learned potential's finding alone."]}}]}, "SiO₂": "It wasn't calculated, since this layer isn't shown to stay at any of these temperatures, by any of the methods."}, "precursor_on_a_layer_with_one_molecule_missing": {"Ir(111)": {"note": "These take the layer as given, though r²SCAN+rVV10 doesn't show it to stay at 350 °C.", "cell": "1.59 nm², with 114 atoms in the slab and its layer, 2×2 k-points and a cutoff of 570 eV", "not_searched": ["No further reaction was searched, since in the learned potential the precursor reacts freely with the face itself."], "whole_molecule": {"held_by": "bonding of its C to the face's Ir, bonding of its Ru to the face's Ir and hydrogen bonding of its O to an inhibitor's H", "shortest_distances_Å": {"its C to the face's Ir": 2.0, "its Ru to the face's Ir": 2.5}, "height_of_its_Ru_above_the_undisturbed_layer's_highest_heavy_atom_Å": -0.1, "bader_charge_of_the_bound_molecule_e": -0.6, "binding_energy_eV": {"r²SCAN+rVV10": -3.4, "rev-vdW-DF2": -2.78, "optB88-vdW": -2.69, "spread": "0.71 eV (21%)"}, "vibrations": "estimated", "desorption": {"log10_prefactor_per_second_at_250_C": 19.1, "log10_rate_constant_per_second": {"r²SCAN+rVV10": [-20.6, -13.0, -7.9], "rev-vdW-DF2": [-13.3, -7.1, -2.9], "optB88-vdW": [-12.2, -6.2, -2.1], "spread": [8.4, 6.8, 5.8]}}}, "fastest_reaction_by_r²SCAN+rVV10_at_250_C": {"equation": "Ru(tmm)(CO)₃ → C₇H₅O₃Ru* + H*, by C–H scission", "sort": "scission of one of its C–H bonds", "lengths_at_its_top_Å": {"C–H, parting": 1.45}, "barrier_eV": {"r²SCAN+rVV10": 0.06, "rev-vdW-DF2": 0.08, "optB88-vdW": 0.1, "spread": "0.04 eV"}, "top_eV": {"r²SCAN+rVV10": -3.34, "rev-vdW-DF2": -2.71, "optB88-vdW": -2.59, "spread": "0.75 eV (22%)"}, "reaction_energy_eV": {"r²SCAN+rVV10": -3.84, "rev-vdW-DF2": -3.2, "optB88-vdW": -3.09, "spread": "0.75 eV (20%)"}, "vibrations": "estimated"}, "log10_rate_of_the_fastest_reaction_per_site_per_second": {"r²SCAN+rVV10": [4.2, 4.2, 4.1], "rev-vdW-DF2": [4.2, 4.2, 4.1], "optB88-vdW": [4.2, 4.2, 4.1], "spread": [0.0, 0.0, 0.0]}}, "SiO₂": "It wasn't calculated, since this layer isn't shown to stay at any of these temperatures, by any of the methods."}, "comparison": {"about": "These are calculated steps on ideal slabs, and no forecast of whether or where a film grows, even where the methods agree. A rule that we built on such steps called 22 of 50 published cases of selective deposition rightly (44%), where always saying “no selectivity” gets 25. What follows comes from the same states as the rates above. The precursor's uptake is how often an empty site gains it for at least a second. Where the bound molecule stays that long, every collision is assumed to count, less any that a calculated saddle before that state turns back. Otherwise it's the collisions times the chance of its likeliest reaction that leaves its central atom there. It has a range where a product can fall back or carry that atom off, or where the whole molecule, if it ignored its neighbours, would fill most sites but leaves within a second, as the further step that uses that state up takes a second or no time. Where r²SCAN+rVV10 has a by-product leave within that second, its calculated exit is the further step, and gives no range. By our own criterion the inhibitor stays where a lone molecule takes the layer's form within 100 s at 100 Pa, and then can't return to the gas within a second. A form that loses an H to a metal, or an acidic one to a bare metallic nitride's N or a metal's adsorbed O (whose hop to the metal is assumed), stays instead unless it's over 0.2 eV uphill in free energy, with that H adsorbed or gone as H₂ at 0.1 Pa, and always where we lack the H's energy. The layer is then taken to be complete, unless heat removes one of its molecules, or takes one over the top of a scission on a metal (other than a β hydrogen's), within a second, which may only thin it, and the precursor then has no rate. Nor has it where a form that wouldn't last crosses such a top, or loses one of two fragments other than H, sooner than it returns to the gas. Otherwise, where no form stays the surface is taken to be clean, though a few molecules may still break there, and where only another form does, whose layer wasn't calculated, the precursor has no rate. A layer is full by our own cut-off on what a further molecule gains, and a missing molecule's site is as it was before the inhibitor came. Further bonds, cross-links and reactions of a molecule's leftover ligands are left out, and only a few sorts of loss were searched. A form that has given off a by-product is assumed not to return, though on a hydroxylated oxide it might, by taking a neighbouring OH's proton.", "the_inhibitor's_fate": {"Ir(111)": {"r²SCAN+rVV10": ["stays", "stays", "is thinned by heat"], "rev-vdW-DF2": ["stays", "is thinned by heat", "stays in another form"], "optB88-vdW": ["is thinned by heat", "stays in another form", "stays in another form"]}, "SiO₂": {"r²SCAN+rVV10": ["reacts too slowly to stay", "reacts too slowly to stay", "reacts too slowly to stay"], "rev-vdW-DF2": ["reacts too slowly to stay", "reacts too slowly to stay", "reacts too slowly to stay"], "optB88-vdW": ["reacts too slowly to stay", "reacts too slowly to stay", "reacts too slowly to stay"], "HSE06-D3(BJ)": ["reacts too slowly to stay", "reacts too slowly to stay", "reacts too slowly to stay"], "ωB97M-V": ["reacts too slowly to stay", "reacts too slowly to stay", "reacts too slowly to stay"]}}, "log10_of_the_precursor's_uptake_on_Ir(111)_over_that_on_SiO₂": {"without the inhibitor": {"r²SCAN+rVV10": [7.6, 8.0, "7.0 to 9.6"], "rev-vdW-DF2": [8.5, "7.9 to 9.6", "7.5 to 11.0"], "optB88-vdW": [4.5, "4.7 to 6.4", "4.8 to 8.3"], "spread": [4.0, 3.3, 2.7]}}, "at_250_C": {"the inhibitor": "By r²SCAN+rVV10, on Ir(111) the inhibitor stays, and on SiO₂ it reacts too slowly to stay. On Ir(111) the full layer's last molecule desorbs in about 10^3 s. On Ir(111) the layer that we call full hides only 50% of the face, not counting any groups of the face's own. On Ir(111) no rate is given for the layer's loss by H₂. On SiO₂ the inhibitor would react in about 10^4.9 s, so a longer dose or a slightly lower barrier would leave some of it. On SiO₂ the inhibitor's own barrier is rough, as its top is no saddle. By rev-vdW-DF2, on Ir(111) it is thinned by heat. By optB88-vdW, on Ir(111) it stays in another form.", "without the inhibitor": "By r²SCAN+rVV10, on Ir(111) the precursor binds by 3.6 eV and stays, and is assumed to be taken up at every collision, which is an upper limit, as any barrier on its way in is left out. On Ir(111) its bound state already has a bond far longer than in the gas, and so is partly reacted. On SiO₂ the precursor is taken up by reacting (O–H* + Ru(tmm)(CO)₃ → O–Ru(CO)₃(tmm·H)*), at about 10^-4 s⁻¹. Its calculated uptake is at least tenfold faster on Ir(111) by all 3 methods."}}, "run_times": {"about": "Measured hours of all the calculations that this pair draws on, most of which other records share. A card is a GPU.", "programs": ["dft", "dft", "PET-MAD-S 1.6.0", "simple-dftd3 1.7"], "r²SCAN+rVV10": {"core_hours": 1374.6}, "rev-vdW-DF2": {"core_hours": 173.18}, "optB88-vdW": {"core_hours": 169.49}, "HSE06-D3(BJ)": {"core_hours": 3.92, "card_hours": 0.13}, "ωB97M-V": {"core_hours": 11.46, "card_hours": 0.27}, "searches, and other runs": {"core_hours": 339.9, "card_hours": 0.23}}}